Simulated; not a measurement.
{"formula": "LaZnGeF", "space_group": "P4/nmm", "property": "Bader charges", "method": {"name": "r²SCAN, with Bader's analysis of the density", "program": "our DFT code", "known_error": "In our tests on over 100 crystals, our DFT code's and VASP's mean charges of an element differed by 0.01 e in the median, and by about 0.3 e at most, in perchlorates, where our DFT code's match a calculation with all the electrons."}, "notes": ["A Bader charge is not an oxidation state: in a salt it's usually smaller, and in an alloy it also counts how the atoms share the space.", "Our own script averages the atoms' charges, and gives any maximum of the density on a bond between two like atoms of a non-metal or metalloid to those atoms.", "Electrons between the atoms, as in an electride, count as an atom's unless the density has a maximum there."], "caution": "The crystal's structure or ground state is in some doubt; see the notes after the results.", "values": {"mean_charges_e": {"La": 1.84, "Zn": 0.13, "Ge": -1.13, "F": -0.85}, "mean_basin_volumes_Å3": {"La": 20.5, "Zn": 15.1, "Ge": 25.0, "F": 12.9}}, "structure": {"origin_choice": 2, "cell": {"a": 4.084, "c": 8.804}, "sites": [["La", "2c", 0.25, 0.25, 0.3193], ["Zn", "2a", 0.75, 0.25, 0], ["Ge", "2c", 0.25, 0.25, 0.8218], ["F", "2b", 0.75, 0.25, 0.5]], "relaxed_in": "r²SCAN", "starting_structure": "a calculated one from the Alexandria database"}, "ground_state": {"method": "r²SCAN", "program": "our DFT code", "energy_above_hull_meV_per_atom": 0, "magnetic_order": "none"}, "notes_on_the_results": {"notes": ["The remaining notes are on the crystal's structure and ground state.", "The ground state's bands, in r²SCAN, touch or overlap only slightly, and that functional can close a real gap."]}, "run_times": {"this_property": ["Our DFT code, r²SCAN single point with Bader charges (8 atoms, 576 k-points): 23 s on 4 vCPUs (AMD EPYC)."]}}